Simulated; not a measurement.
{"formula": "LaMg2Al10", "space_group": "Fmmm", "property": "orbital make-up of the electronic states", "method": {"name": "r²SCAN, with Löwdin's projections of the states", "program": "our DFT code", "known_error": "In our tests on 61 crystals, our DFT code and VASP agreed within 0.05 eV on a centre and 1 point on a share nine times in ten, but another choice of orbitals often changes a share by 10 to 60% of itself, and typically moves a centre by 0.1 eV, or by 0.3 for an early metal's d and 0.7 for a metal's p."}, "notes": ["Our DFT code projects the states on free atoms' orbitals, made orthogonal by Löwdin's method, and our own script averages over energy, so counts and shares are approximate.", "A shell's centre is the mean energy of the middle 80% of its filled states, over all its element's atoms, and its marks are the means around their 10% and 90% points. Its count includes its share of the bonds, so a formally empty shell has one too.", "Energies are from the Fermi level, and states are counted down to −12 eV, or −17 for La 5d and Al 3p. A shell may have gaps between its marks, so its centre is a mean and needn't be a level. Weight in a distant band can pull a mark far out, and the centre too.", "Densities of states are of both spins, and are converged to about 5%, except beside narrow peaks and in dips. Those at the Fermi level are averaged over about 0.1 eV, so beside a steep edge they take in its tail.", "The rest of the states lies in shells that aren't named, such as most elements' outer s, or in no orbital, as between the atoms. Most metals' empty p shells aren't projected on, so their neighbours' counts and shares take in part of that weight.", "The d shell of La is wide enough to take in part of the neighbours' states, so its weight in the filled states and at the Fermi level can be too high.", "The f shell of La is empty in the free atom, so its count is mixed in from other states, and its weight in the filled states and at the Fermi level depends much on the projection."], "structure": {"cell": {"a": 5.511, "b": 13.224, "c": 13.356}, "sites": [["La", "4a", 0, 0, 0], ["Mg", "8d", 0.25, 0, 0.25], ["Al", "8e", 0.25, 0.25, 0], ["Al", "16m", 0, 0.1141, 0.3923], ["Al", "16m", 0, 0.1818, 0.1758]], "relaxed_in": "r²SCAN", "starting_structure": "a calculated one from the Alexandria database"}, "values": {"filled_shells": {"La 5d": {"electrons_per_atom": 2.4, "centre_eV": -2.52, "lower_mark_eV": -6.0, "upper_mark_eV": -0.4}, "La 4f": {"electrons_per_atom": 0.2, "centre_eV": -1.03, "lower_mark_eV": -3.4, "upper_mark_eV": -0.1}, "Al 3p": {"electrons_per_atom": 2.2, "centre_eV": -3.84, "lower_mark_eV": -8.0, "upper_mark_eV": -0.8}}, "states_at_the_fermi_level_per_eV_per_atom": 0.44, "mean_states_per_eV_per_atom_in_ranges_from_the_fermi_level": {"−1.5 to 0 eV": 0.38, "−0.3 to 0 eV": 0.44, "0 to 0.3 eV": 0.43, "0 to 1.5 eV": 0.49}, "shares_at_the_fermi_level_percent": {"Al 3p": 52, "La 5d": 13, "La 4f": 3, "the rest": 31}, "states_at_the_fermi_level_per_eV_per_atom_of_its_element": {"La 5d": 0.77, "La 4f": 0.17, "Al 3p": 0.3}}, "ground_state": {"method": "r²SCAN", "program": "our DFT code", "energy_above_hull_meV_per_atom": 77, "magnetic_order": "none"}, "notes_on_the_results": {"notes": ["Within 1.5 eV of the Fermi level the density of states, per eV and atom and averaged over about 0.1 eV, is highest (0.57) at +0.95 eV. Within 1.5 eV of the Fermi level it is lowest (0.29) at −1.45 eV."]}, "run_times": {"this_property": ["Our DFT code, r²SCAN single point with density of states (13 atoms, 8×8×8 k-mesh, 14×14×14 k-mesh for the density of states): 35 s on 16 vCPUs (Intel Xeon)."]}}